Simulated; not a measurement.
{"material": "amorphous SiO₂/largely crystalline HfO₂ with an oxide layer of 75% Gd and 25% Ra", "family": "dipole layers between amorphous silica and largely crystalline hafnia", "design": {"dopant": "Gd", "codopant": "Ra", "share": 25}, "added_cations_1e14_per_cm2": {"Gd": 5.44, "Ra": 1.81}, "method": "Learned potentials made this structure. NEP89 quenched the two films, and PET-MAD relaxed them, and then, with every mass set to 25 u, melted the middle of the stack at 5000 K, held it at 3200 K for 4.5 ps, cooled it to 1400 K in 9 ps and then to 100 K, and relaxed it. r²SCAN in VASP at 420 eV (PAW, Γ point, dipole correction) then relaxed it for up to 12 steps, towards 0.12 eV/Å. Atoms tagged 0 stayed where the potentials put them, and those tagged 2 moved as one body. A threshold shift is the vacuum step of a blank, which is the same stack with a layer of HfO₂, less this stack's. The learned potential is poor for open 4f shells, so it melted Y in place of Gd, and only the DFT relaxation tells the two apart. There Gd is trivalent, with its 4f electrons held in the core, so their levels are left out of the gap. Our DFT code has no PAW file of Eu, Gd or Yb with 4f in the core, so VASP calculated these cells. The undoped ones are our DFT code's.", "check_against_measurements": "This method missed its check: for six elements, differences between mean shifts were 0.32 V off, where 0.25 was allowed and predicting no change gives 0.44. That supports a large change's direction, and not its size. The other quantities are unchecked. Measured with Gd alone, in other stacks: about −0.35 V from a cap of unknown dose, though +0.11 V without the gate's silicon overlayer (Caraveo-Frescas et al., Applied Physics Letters, 2012). No measured shift was compared for Ra.", "limits": "There is no silicon channel, gate metal or fixed charge, and the layer was put at the interface by hand. The potentials have no explicit long-range electrostatics. PET-MAD's energies favour large dipoles more than r²SCAN's do, so it probably exaggerates differences between layers. The slab's free faces can set its gap. The melt's height is fixed by an assumed volume for each oxide, which the added thickness mostly repeats.", "note": "This is one small glass. Its step scatters from glass to glass by 0.6 to 1.2 V, depending on the layer, so only the mean of many is a prediction. A state's shares are of its weight inside VASP's PAW spheres, and another division would give other shares.", "zero_of_the_shifts": "The blank only adds HfO₂ to HfO₂, which should shift nothing, yet its vacuum step lies 0.26 ± 0.05 V from that of the stack with no layer, for an unknown cause. So the zero of these shifts is unsure by about that much, and those from the blank were mostly more negative than the measured ones.", "threshold_shift_of_all_cells_V": {"mean": -0.665, "standard_error": 0.073, "cells": 128, "mean_from_the_stack_with_no_layer": -0.4}, "r2SCAN": {"vacuum_step_hafnia_less_silica_eV": -0.771, "slab_gap_eV": 4.231, "highest_filled_state_shares": {"O": 0.94, "Si": 0.01, "Hf": 0.01, "Ra": 0.0, "Gd": 0.04}, "lowest_empty_state_shares": {"O": 0.19, "Si": 0.01, "Hf": 0.47, "Ra": 0.06, "Gd": 0.27}, "threshold_shift_V": -1.083, "largest_force_left_eV_per_angstrom": 0.15, "dopants": {"Gd": {"effective_coordination_number": 5.27, "oxygen_bond_angstrom": 2.293, "share_of_its_oxygens_on_Si": 0.34, "share_of_its_oxygens_on_Hf": 0.66}, "Ra": {"effective_coordination_number": 6.7, "oxygen_bond_angstrom": 2.83, "share_of_its_oxygens_on_Si": 0.38, "share_of_its_oxygens_on_Hf": 0.62}}, "Si_O_Si_bridges": 43, "oxygens_on_one_Si": 10, "O_O_bonds": 0}, "structure_from_the_learned_potentials": {"cell_angstrom": [10.5, 10.5, 29.0], "elements": "O O O O O O O O O O Si O O Si O Si O Si Si Si O O Si O Si Si O O O O O O O O O Si Si Si Si O O O O Si Si Si Si O O O O O O Si O Si Si Si O Si Si O O O Si O O O O O O O Hf O O Hf O O O Hf Hf O Hf O Hf Hf Hf Hf O Hf O O Hf O O O Hf Hf Hf O O O O O O O O O O O O Hf Hf O Hf Hf O O O Hf O O Hf O O O O O Hf O O O O O O Hf O O Hf O O O O Hf O Ra O Gd Ra O Gd O O O Gd Gd O O O Gd Gd O O", "tags": "0000001010011001100101110011100000010111111100110101001010111010101111111112112222111122112121221122222111122212112212111111212121221221221122221111111111111111111", "positions_angstrom": [[5.554, 1.892, 6.021], [6.562, 4.452, 5.513], [10.26, 9.547, 7.459], [0.335, 1.472, 8.577], [4.855, 10.169, 7.386], [3.696, 0.195, 5.045], [6.362, 3.971, 12.1], [0.95, 10.071, 5.132], [1.162, 8.65, 12.289], [6.982, 8.707, 7.487], [5.445, 3.518, 6.315], [2.906, 8.361, 10.222], [4.141, 2.8, 13.769], [2.313, 3.588, 5.949], [0.058, 5.784, 7.724], [3.651, 7.04, 9.517], [2.083, 5.837, 12.41], [0.138, 5.9, 6.11], [1.889, 1.726, 8.181], [7.175, 8.717, 12.817], [4.656, 7.613, 8.291], [2.484, 6.235, 8.675], [3.078, 1.616, 13.863], [7.673, 3.644, 9.673], [2.177, 0.62, 5.505], [10.296, 10.442, 8.787], [9.062, 4.458, 19.129], [2.513, 1.197, 12.376], [5.82, 10.426, 15.684], [8.821, 9.131, 5.428], [3.919, 3.954, 5.857], [5.776, 3.847, 7.905], [0.394, 7.495, 5.76], [2.238, 0.575, 7.113], [6.264, 9.827, 5.245], [4.918, 9.69, 14.564], [7.304, 8.705, 5.873], [2.083, 2.017, 11.06], [0.923, 6.047, 9.074], [8.602, 2.784, 12.044], [8.753, 10.433, 9.343], [6.533, 5.898, 9.78], [0.494, 7.359, 9.935], [1.336, 4.666, 11.651], [7.601, 5.665, 5.955], [6.919, 4.729, 8.709], [7.763, 9.421, 10.101], [5.744, 9.348, 13.234], [7.612, 5.646, 7.578], [4.194, 6.152, 10.713], [9.173, 5.46, 5.509], [7.88, 9.751, 11.725], [2.057, 3.175, 7.496], [10.387, 9.056, 5.916], [0.736, 9.888, 9.993], [5.102, 0.3, 5.901], [7.55, 6.633, 10.801], [5.566, 8.991, 8.251], [0.698, 4.862, 10.18], [1.348, 8.541, 10.655], [7.742, 3.948, 11.292], [7.103, 7.134, 5.418], [6.807, 7.318, 12.082], [1.957, 2.213, 5.083], [10.142, 2.527, 12.432], [1.336, 4.87, 5.599], [6.174, 9.508, 9.696], [8.275, 8.62, 13.98], [2.566, 3.565, 11.377], [8.488, 5.432, 11.377], [2.68, 1.624, 9.614], [8.269, 7.867, 10.025], [0.886, 8.21, 16.844], [10.185, 8.65, 18.295], [8.244, 6.929, 20.102], [1.359, 7.304, 22.423], [6.276, 5.129, 17.9], [0.096, 6.238, 17.581], [8.359, 5.938, 23.898], [10.109, 4.639, 23.527], [4.861, 2.055, 22.426], [4.861, 5.935, 23.895], [10.294, 2.926, 19.211], [8.545, 1.846, 20.264], [2.842, 2.867, 16.81], [0.553, 4.999, 16.101], [6.607, 9.888, 23.525], [6.612, 4.642, 23.526], [10.245, 1.423, 13.599], [5.396, 3.387, 18.616], [6.608, 8.415, 22.133], [3.28, 6.217, 18.496], [1.358, 2.053, 22.427], [1.446, 7.078, 20.303], [1.358, 8.744, 23.948], [8.357, 0.686, 23.902], [6.86, 0.811, 19.848], [10.072, 6.073, 19.633], [10.107, 9.889, 23.526], [3.11, 3.165, 22.141], [10.109, 3.165, 22.139], [8.356, 8.745, 23.945], [4.862, 3.495, 23.952], [2.67, 8.529, 17.596], [7.89, 9.787, 19.364], [4.75, 7.365, 20.381], [5.076, 4.748, 20.098], [4.856, 0.686, 23.897], [10.109, 8.415, 22.136], [3.109, 8.416, 22.135], [1.995, 1.941, 15.104], [8.358, 7.303, 22.42], [2.977, 5.026, 19.987], [4.396, 9.879, 19.468], [4.858, 7.304, 22.421], [3.11, 4.639, 23.528], [1.01, 4.514, 19.873], [1.36, 5.934, 23.896], [5.724, 7.694, 17.845], [6.3, 6.419, 19.477], [1.833, 9.83, 19.882], [4.74, 3.526, 16.672], [3.033, 8.214, 19.613], [1.225, 1.845, 20.276], [8.36, 3.496, 23.952], [6.507, 1.771, 18.143], [10.106, 5.886, 21.94], [10.074, 1.219, 17.994], [8.359, 2.052, 22.427], [4.945, 1.879, 20.283], [1.358, 3.493, 23.955], [3.102, 0.637, 21.941], [0.398, 9.714, 15.572], [3.109, 5.888, 21.941], [10.105, 0.637, 21.942], [3.077, 0.992, 19.724], [4.859, 8.743, 23.949], [6.606, 0.637, 21.941], [10.291, 1.674, 15.95], [3.285, 3.268, 18.867], [1.356, 0.685, 23.9], [6.611, 5.887, 21.938], [6.612, 3.166, 22.138], [3.108, 9.89, 23.526], [0.459, 2.003, 11.123], [6.798, 2.587, 14.94], [3.669, 0.15, 14.249], [2.65, 7.336, 13.79], [7.971, 9.068, 16.822], [4.202, 8.42, 15.289], [4.51, 6.004, 16.531], [1.014, 6.9, 15.209], [0.869, 3.268, 17.384], [2.5, 4.781, 16.084], [10.115, 9.735, 13.544], [4.513, 9.698, 17.322], [3.199, 1.001, 17.651], [9.734, 3.581, 15.475], [4.302, 5.968, 14.247], [4.373, 4.768, 12.415], [10.124, 10.282, 19.771], [8.592, 0.866, 15.617], [0.334, 3.976, 12.743]]}, "structure_after_r2SCAN": {"cell_angstrom": [10.5, 10.5, 29.0], "elements": "O O O O O O O O O O Si O O Si O Si O Si Si Si O O Si O Si Si O O O O O O O O O Si Si Si Si O O O O Si Si Si Si O O O O O O Si O Si Si Si O Si Si O O O Si O O O O O O O Hf O O Hf O O O Hf Hf O Hf O Hf Hf Hf Hf O Hf O O Hf O O O Hf Hf Hf O O O O O O O O O O O O Hf Hf O Hf Hf O O O Hf O O Hf O O O O O Hf O O O O O O Hf O O Hf O O O O Hf O Ra O Gd Ra O Gd O O O Gd Gd O O O Gd Gd O O", "tags": "0000001010011001100101110011100000010111111100110101001010111010101111111112112222111122112121221122222111122212112212111111212121221221221122221111111111111111111", "positions_angstrom": [[5.554, 1.892, 6.021], [6.562, 4.452, 5.513], [10.26, 9.547, 7.459], [0.335, 1.472, 8.577], [4.855, 10.169, 7.386], [3.696, 0.195, 5.045], [6.469, 3.959, 12.117], [0.95, 10.071, 5.132], [1.112, 8.713, 12.249], [6.982, 8.707, 7.487], [5.445, 3.518, 6.315], [2.908, 8.323, 10.257], [4.184, 2.79, 13.839], [2.313, 3.588, 5.949], [0.058, 5.784, 7.724], [3.644, 7.031, 9.491], [2.11, 5.906, 12.321], [0.138, 5.9, 6.11], [1.889, 1.726, 8.181], [7.111, 8.695, 12.753], [4.656, 7.613, 8.291], [2.474, 6.278, 8.61], [3.1, 1.62, 13.831], [7.694, 3.64, 9.646], [2.177, 0.62, 5.505], [10.296, 10.442, 8.787], [9.134, 4.855, 18.878], [2.672, 1.216, 12.294], [5.958, 10.58, 15.358], [8.821, 9.131, 5.428], [3.919, 3.954, 5.857], [5.776, 3.847, 7.905], [0.394, 7.495, 5.76], [2.238, 0.575, 7.113], [6.264, 9.827, 5.245], [4.974, 9.755, 14.393], [7.304, 8.705, 5.873], [2.193, 2.047, 11.013], [0.931, 6.063, 9.054], [8.706, 2.77, 11.963], [8.756, 10.441, 9.335], [6.542, 5.887, 9.777], [0.49, 7.364, 9.919], [1.407, 4.696, 11.596], [7.601, 5.665, 5.955], [6.919, 4.729, 8.709], [7.768, 9.418, 10.082], [5.633, 9.33, 12.994], [7.612, 5.646, 7.578], [4.211, 6.094, 10.624], [9.173, 5.46, 5.509], [7.893, 9.72, 11.704], [2.057, 3.175, 7.496], [10.387, 9.056, 5.916], [0.781, 9.893, 9.937], [5.102, 0.3, 5.901], [7.59, 6.622, 10.76], [5.566, 8.991, 8.251], [0.75, 4.855, 10.128], [1.338, 8.551, 10.642], [7.818, 3.936, 11.264], [7.103, 7.134, 5.418], [6.822, 7.277, 12.029], [1.957, 2.213, 5.083], [10.247, 2.544, 12.346], [1.336, 4.87, 5.599], [6.177, 9.512, 9.685], [8.119, 8.598, 13.99], [2.645, 3.601, 11.331], [8.553, 5.431, 11.318], [2.75, 1.624, 9.561], [8.276, 7.866, 9.973], [0.975, 8.312, 16.743], [10.302, 8.633, 18.318], [8.294, 7.286, 19.882], [1.411, 7.694, 22.128], [6.413, 5.418, 17.743], [0.15, 6.407, 17.28], [8.41, 6.329, 23.604], [10.161, 5.029, 23.232], [4.913, 2.445, 22.131], [4.913, 6.326, 23.6], [10.348, 3.332, 18.962], [8.558, 2.249, 19.986], [2.887, 3.225, 16.542], [0.527, 5.166, 15.783], [6.659, 10.278, 23.23], [6.663, 5.033, 23.231], [10.433, 1.429, 13.468], [5.422, 3.735, 18.37], [6.659, 8.805, 21.838], [3.277, 6.523, 18.14], [1.41, 2.443, 22.132], [1.571, 7.42, 20.037], [1.409, 9.134, 23.653], [8.409, 1.076, 23.607], [6.905, 1.181, 19.568], [10.139, 6.509, 19.335], [10.159, 10.28, 23.231], [3.162, 3.555, 21.846], [10.161, 3.555, 21.844], [8.408, 9.135, 23.65], [4.914, 3.886, 23.657], [2.727, 8.905, 17.396], [7.934, 10.15, 19.155], [4.78, 7.692, 20.107], [5.07, 5.099, 19.848], [4.907, 1.076, 23.603], [10.161, 8.805, 21.841], [3.161, 8.806, 21.841], [1.982, 2.012, 15.003], [8.41, 7.693, 22.125], [2.998, 5.415, 19.698], [4.471, 10.261, 19.259], [4.91, 7.694, 22.126], [3.162, 5.029, 23.233], [1.051, 4.901, 19.624], [1.411, 6.325, 23.601], [5.813, 7.973, 17.68], [6.371, 6.716, 19.292], [1.913, 10.22, 19.62], [4.763, 3.94, 16.47], [3.107, 8.618, 19.383], [1.292, 2.24, 20.007], [8.412, 3.886, 23.657], [6.487, 2.078, 17.842], [10.158, 6.277, 21.645], [10.138, 1.534, 17.777], [8.411, 2.443, 22.132], [4.996, 2.268, 20.013], [1.41, 3.883, 23.66], [3.153, 1.028, 21.646], [0.394, 9.823, 15.594], [3.161, 6.278, 21.646], [10.156, 1.027, 21.647], [3.127, 1.383, 19.458], [4.91, 9.134, 23.654], [6.658, 1.028, 21.646], [10.363, 1.799, 15.759], [3.309, 3.639, 18.593], [1.408, 1.075, 23.605], [6.662, 6.278, 21.643], [6.663, 3.556, 21.843], [3.159, 10.281, 23.231], [0.576, 2.05, 11.04], [6.877, 2.715, 14.859], [3.607, 0.121, 14.254], [2.718, 7.496, 13.613], [8.06, 9.194, 16.719], [4.37, 8.488, 15.213], [4.684, 6.351, 16.331], [1.031, 7.154, 15.008], [0.941, 3.615, 17.162], [2.441, 4.944, 15.557], [10.006, 9.764, 13.603], [4.595, 10.073, 17.094], [3.302, 1.374, 17.416], [9.73, 3.674, 15.266], [4.44, 6.157, 14.037], [4.459, 4.783, 12.389], [10.177, 10.601, 19.525], [8.751, 0.882, 15.294], [0.406, 4.005, 12.684]]}, "run_times": ["melt and quench of 2 cells with the learned potential PET-MAD, 64 runs (163 atoms): 2,218 to 5,334 s each on 4 vCPUs (AMD EPYC, Intel Xeon).", "r²SCAN relaxation in VASP, 128 runs (163 atoms): 1,166 to 4,806 s each on 16 vCPUs (AMD EPYC, Intel Xeon).", "HSE06 single point in VASP, 4 runs (163 atoms): 1,309 to 2,585 s each on 16 vCPUs (AMD EPYC, Intel Xeon)."]}